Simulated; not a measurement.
{"formula": "LiTlMnCl6", "space_group": "P312", "property": "orbital make-up of the electronic states", "method": {"name": "r²SCAN+U+rVV10 (U = 1.7 eV on Mn), with Löwdin's projections of the states", "program": "our DFT code", "known_error": "In our tests on eleven compounds of Cr to Ni, VASP's U, which acts on other orbitals than our DFT code's, gave the d states 1 to 9 points more of the valence edge, in one made the lowest empty state another band's, and moved the d states' centre up by up to 0.4 eV and the anion's p down by up to 0.6 in the five where those were compared, while another choice of orbitals often changes a share by 10 to 60% of itself."}, "notes": ["Our DFT code projects the states on free atoms' orbitals, made orthogonal by Löwdin's method, and our own script averages over energy, so counts and shares are approximate.", "A shell's centre is the mean energy of the middle 80% of its filled states, over all its element's atoms, and its marks are the means around their 10% and 90% points. Its count includes its share of the bonds, so a formally empty shell has one too.", "Energies are from the valence-band top, and states are counted down to −12 eV, or −17 for Tl 6s, Tl 6p and Cl 3p. A shell may have gaps between its marks, so its centre is a mean and needn't be a level. Weight in a distant band can pull a mark far out, and the centre too.", "The U lowers the filled states of the shell that it acts on and raises the empty ones, so these figures depend on its size.", "The shares of the highest filled and the lowest empty state are means over any states that are degenerate with them. Those within 0.3 eV can differ, since a flatter band nearby can outweigh that state.", "The rest of the states lies in shells that aren't named, such as most elements' outer s, or in no orbital, as between the atoms. Most metals' empty p shells aren't projected on, so their neighbours' counts and shares take in part of that weight.", "These states are calculated without spin–orbit coupling, which would split Tl 6p.", "The remaining notes are on the crystal's structure and ground state.", "In our tests on five chlorides and bromides, the gap in r²SCAN with a U was up to 1.5 eV too narrow.", "r²SCAN+U+rVV10 can choose the wrong magnetic order, or give one to a crystal that really has none."], "values": {"filled_shells": {"Tl 6s": {"electrons_per_atom": 1.0, "centre_eV": -6.4, "lower_mark_eV": -12.5, "upper_mark_eV": -4.3}, "Tl 6p": {"electrons_per_atom": 1.3, "centre_eV": null, "lower_mark_eV": null, "upper_mark_eV": -2.2}, "Mn 3d": {"electrons_per_atom": 5.2, "centre_eV": -2.67, "lower_mark_eV": -3.9, "upper_mark_eV": -0.4}, "Cl 3p": {"electrons_per_atom": 5.5, "centre_eV": -2.03, "lower_mark_eV": -4.0, "upper_mark_eV": -0.7}}, "shares_within_0.3_eV_of_the_valence_band_top_percent": {"Cl 3p": 64, "Mn 3d": 32, "Tl 6s": 1, "Tl 6p": 1, "the rest": 2}, "shares_within_0.3_eV_of_the_conduction_band_bottom_percent": {"Tl 6s": 43, "Cl 3p": 41, "Mn 3d": 2, "the rest": 13}, "shares_of_the_highest_filled_state_percent": {"Cl 3p": 66, "Mn 3d": 32, "Tl 6p": 1, "the rest": 2}, "shares_of_the_lowest_empty_state_percent": {"Tl 6s": 42, "Cl 3p": 35, "the rest": 22}}, "structure": {"cell": {"a": 6.332, "c": 5.768}, "sites": [["Li", "1a", 0, 0, 0], ["Tl", "1d", "1/3", "2/3", 0.5], ["Mn", "1e", "2/3", "1/3", 0], ["Cl", "6l", 0.3332, 0.0104, 0.7535]], "relaxed_in": "r²SCAN+U+rVV10 (U = 1.7 eV on Mn)", "starting_structure": "a calculated one from the Alexandria database"}, "ground_state": {"method": "r²SCAN+U+rVV10", "program": "our DFT code", "energy_above_hull_meV_per_atom": 25, "magnetic_order": "antiferromagnetic"}, "notes_on_the_results": {"notes": ["Part of Tl 6p lies far down, among the s bands, which pull its lower mark down to −14.6 eV, and can pull its centre too, which comes out at −7.49 eV, so neither is given as a value."]}, "run_times": {"this_property": ["Our DFT code, r²SCAN+U+rVV10 single point with density of states (18 atoms, 75 k-points, 500-point k-mesh for the density of states, spin-polarised): 41 s on 16 vCPUs (Intel Xeon)."]}}